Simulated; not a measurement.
{"material": "amorphous As₃₉Ge₃₀Te₃₁", "family": "selector and phase-change alloys", "design": {"base": "Ge", "second": "As", "second_percent": 39, "third": "Te", "third_percent": 31, "fourth": null, "fourth_percent": 0}, "nominal_atomic_percent": {"As": 39.0, "Ge": 30.0, "Te": 31.0}, "method": "One cell of this glass, which learned potentials quenched from the melt and DFT then relaxed. One cell's values scatter about the glass's. The melts were cooled under a load, which was chosen to bring six trial glasses near their measured densities. So fast a quench leaves more disorder than a real glass has, and the composition may really crystallise or unmix. VASP then calculated the cells in r²SCAN+rVV10 at one k-point, without spin. A cell counts as relaxed if no force is over 0.15 eV/Å. A learned potential proposes how the ions follow a strain or a field, and directions in which it slides are pinned. That can leave one cell's modulus a fifth too high. The moduli are Voigt's averages, an upper bound. Neighbours are counted within 0.4 Å of the sum of their covalent radii but not across four-membered rings, and their means are over the atoms. The mean bond length averages each kind of bond's median. The formation energy is from the elements' crystals and molecules, whose runs had their own cutoff and k-meshes, with no correction. The electrons' responses are plain r²SCAN's. The spectrum is of independent electrons on a finer mesh, with the empty bands raised by HSE06's shift. Tauc's line is fitted where α is 100,000 to 400,000 per cm. The index is at 1550 nm, from that spectrum alone. The index leaves out the defects' absorption, below the Tauc gap or under 0.25 eV in r²SCAN. A nearly gapless cell's index can be a fifth from the others'.", "check_against_measurements": {"summary": "Against measurements on chalcogenide films and glasses, this method's mean error, and its root-mean-square error in a change, were: density 3% low and 4% (32 cases, and 1 with no value); Young's modulus 14% low and 20% (32 cases); index 7% high and 11% (18 cases); dielectric constant κ 4% high and 24% (8 cases, and 2 with no value); Tauc gap 22% low and 29% (27 cases). Over amorphous materials of all sorts, they were 1% high and 2% for 50 bond lengths, and 1% high and 13% for 53 coordination numbers. Between like materials the Tauc gap did no better than predicting no change. There were too few cases to judge dielectric constant κ. No formation energy or thermal conductivity was compared.", "properties": {"density": {"bar": "met", "least_change_taken_as_resolved": "10%"}, "Young's modulus": {"bar": "missed, with an error in a change of 20%, against a bar of 13% and 44% for predicting no change", "least_change_taken_as_resolved": "22%"}, "refractive index": {"bar": "missed, with an error in a change of 11%, against a bar of 3.5% and 22% for predicting no change", "least_change_taken_as_resolved": "13%"}, "mean bond length": {"bar": "missed, with an error in a change of 2.7% among films, against a bar of 2% and 22% for predicting no change", "least_change_taken_as_resolved": "4%"}, "mean coordination number": {"bar": "missed, with an error in a change of 13% (15% among films), against a bar of 10% and 69% for predicting no change", "least_change_taken_as_resolved": "17%"}}, "failed": {"Tauc gap, between like materials": "an error in a change of 29%, against a bar of 9% and 24% for predicting no change"}}, "atoms_in_the_cell": {"As": 40, "Ge": 31, "Te": 32}, "density_g_per_cm3": 5.148, "youngs_modulus_gpa": 27.523, "mean_coordination": 2.99, "mean_bond_length_angstrom": 2.573, "formation_energy_ev_per_atom": 0.089, "refractive_index": 4.491, "tauc_gap_ev": 0.343, "bulk_modulus_gpa": 20.748, "shear_modulus_gpa": 10.76, "hse06_gap_between_levels_at_gamma_ev": 0.617, "failures": ["It gave no response to a field. Its ε∞ was very uneven or far too large, as a level in the gap can make it, and is left out."], "structure_from_the_learned_potential": {"cubic_cell_side_angstrom": 14.334, "positions_angstrom": {"As": [[1.361, 9.569, 2.991], [5.155, 8.385, 1.815], [9.497, 11.924, 7.656], [6.346, 0.049, 6.195], [2.085, 11.673, 14.065], [10.434, 9.899, 5.092], [2.001, 9.359, 10.954], [8.947, 10.602, 1.249], [3.401, 2.885, 6.919], [1.392, 11.17, 4.912], [9.173, 8.905, 10.083], [8.191, 7.692, 13.086], [4.69, 7.064, 12.054], [7.931, 10.133, 8.298], [10.689, 14.249, 14.246], [2.358, 0.947, 5.806], [6.421, 4.276, 9.677], [3.668, 7.969, 14.153], [2.985, 5.829, 0.8], [10.605, 8.787, 1.724], [10.119, 10.697, 11.48], [5.522, 10.793, 1.515], [2.593, 3.686, 12.26], [8.837, 7.622, 2.911], [6.727, 3.325, 7.411], [0.635, 5.726, 0.001], [14.014, 9.712, 10.314], [11.83, 1.248, 8.852], [1.373, 1.751, 9.845], [13.369, 7.631, 9.183], [13.361, 0.406, 3.849], [12.577, 2.185, 2.293], [2.807, 12.808, 3.669], [5.218, 1.452, 7.856], [14.137, 8.068, 0.147], [11.522, 10.611, 7.187], [11.029, 0.109, 10.878], [10.251, 1.471, 1.833], [0.849, 5.363, 11.931], [4.429, 4.888, 13.282]], "Ge": [[1.223, 0.322, 7.88], [8.723, 3.465, 10.172], [0.721, 6.057, 5.466], [1.639, 9.332, 13.415], [11.148, 8.601, 8.673], [4.768, 6.765, 7.001], [12.02, 3.824, 4.117], [7.249, 7.39, 1.012], [9.63, 12.614, 10.015], [1.776, 1.759, 1.41], [0.108, 12.594, 0.868], [4.548, 13.858, 0.107], [1.685, 14.086, 11.462], [3.42, 3.371, 9.899], [5.378, 12.385, 10.698], [9.166, 5.236, 2.418], [13.107, 14.077, 13.82], [3.081, 11.074, 1.915], [2.458, 6.962, 11.018], [8.567, 8.735, 6.324], [3.577, 9.988, 5.449], [10.661, 12.354, 1.493], [4.577, 11.774, 8.314], [4.635, 12.566, 5.749], [1.01, 14.071, 2.546], [0.416, 2.096, 4.909], [10.515, 7.457, 13.989], [7.251, 13.756, 2.922], [11.763, 7.8, 5.373], [8.383, 10.196, 13.18], [8.729, 4.752, 13.068]], "Te": [[2.404, 5.669, 8.754], [3.606, 9.297, 8.032], [6.627, 6.75, 8.955], [13.157, 13.774, 7.49], [2.646, 7.558, 4.187], [4.262, 2.072, 0.949], [9.827, 13.825, 3.641], [10.91, 4.858, 0.422], [10.493, 5.181, 10.841], [8.257, 2.212, 12.407], [6.043, 1.442, 4.008], [12.852, 11.072, 2.19], [4.411, 0.331, 11.837], [9.103, 2.22, 7.898], [9.466, 3.807, 4.555], [0.356, 1.821, 13.49], [13.135, 3.446, 6.45], [12.532, 8.311, 12.391], [7.413, 13.9, 10.144], [7.272, 13.904, 0.356], [14.068, 8.355, 6.669], [6.846, 4.793, 1.341], [4.484, 4.497, 5.182], [13.385, 2.975, 10.116], [5.843, 10.618, 12.626], [2.045, 12.441, 8.948], [6.462, 7.878, 5.084], [6.533, 11.451, 4.054], [1.316, 3.744, 3.065], [13.102, 12.977, 11.462], [12.958, 6.306, 3.49], [10.112, 6.635, 7.166]]}}, "structure_relaxed_by_dft": {"cubic_cell_side_angstrom": 14.438, "positions_angstrom": {"As": [[1.337, 9.72, 3.175], [5.098, 8.428, 1.817], [9.651, 12.001, 7.743], [6.355, 0.218, 6.408], [2.039, 11.723, 14.163], [10.598, 9.887, 5.138], [2.012, 9.468, 11.015], [8.994, 10.7, 1.32], [3.254, 2.963, 6.895], [1.628, 11.388, 5.019], [9.333, 8.992, 10.227], [8.191, 7.751, 13.188], [4.639, 7.078, 12.172], [8.086, 10.217, 8.403], [10.771, 14.31, 14.325], [2.381, 0.951, 5.748], [6.404, 4.417, 9.895], [3.619, 8.027, 14.25], [2.907, 5.855, 0.763], [10.605, 8.845, 1.706], [10.071, 10.837, 11.681], [5.423, 10.794, 1.644], [2.5, 3.758, 12.287], [8.802, 7.717, 2.881], [6.623, 3.469, 7.601], [0.552, 5.745, 14.395], [14.152, 9.783, 10.258], [11.859, 1.229, 8.845], [1.458, 1.617, 9.83], [13.524, 7.613, 9.325], [13.448, 0.424, 3.769], [12.679, 2.227, 2.205], [2.928, 13.011, 3.613], [5.052, 1.611, 8.005], [14.191, 8.123, 0.094], [11.662, 10.66, 7.232], [11.106, 0.106, 10.919], [10.345, 1.518, 1.742], [0.793, 5.452, 11.978], [4.348, 4.902, 13.366]], "Ge": [[1.258, 0.249, 7.818], [8.7, 3.503, 10.302], [0.727, 6.028, 5.345], [1.6, 9.386, 13.475], [11.309, 8.662, 8.767], [5.011, 6.894, 7.237], [12.07, 3.854, 4.048], [7.2, 7.456, 1.001], [9.687, 12.712, 10.097], [1.753, 1.729, 1.318], [0.078, 12.663, 0.827], [4.566, 13.891, 0.168], [1.761, 13.995, 11.456], [3.393, 3.468, 9.936], [5.603, 12.307, 10.793], [9.144, 5.318, 2.452], [13.187, 14.119, 13.845], [3.011, 11.151, 1.934], [2.423, 7.051, 11.095], [8.687, 8.818, 6.409], [3.816, 10.134, 5.352], [10.756, 12.439, 1.502], [4.821, 11.769, 8.347], [5.065, 12.559, 5.87], [1.015, 14.151, 2.502], [0.434, 2.087, 4.835], [10.546, 7.582, 14.007], [7.324, 13.896, 3.108], [11.86, 7.755, 5.483], [8.329, 10.256, 13.388], [8.711, 4.826, 13.143]], "Te": [[2.432, 5.77, 8.813], [3.692, 9.323, 7.953], [6.936, 6.867, 9.202], [13.233, 13.864, 7.548], [2.649, 7.585, 4.127], [4.264, 2.036, 0.91], [9.943, 14.035, 3.606], [10.876, 5.004, 0.434], [10.499, 5.216, 10.967], [8.348, 2.211, 12.536], [6.036, 1.511, 4.137], [12.929, 11.091, 2.124], [4.476, 0.107, 11.91], [9.023, 2.31, 7.986], [9.521, 3.849, 4.555], [0.352, 1.724, 13.474], [13.173, 3.403, 6.358], [12.608, 8.437, 12.417], [7.453, 13.981, 9.951], [7.285, 14.079, 0.511], [14.165, 8.253, 6.725], [6.802, 4.855, 1.424], [4.406, 4.404, 5.119], [13.629, 2.832, 10.026], [5.763, 10.902, 13.178], [2.222, 12.514, 8.899], [6.584, 7.913, 5.24], [7.265, 11.672, 4.574], [1.331, 3.752, 3.007], [13.139, 13.005, 11.48], [13.044, 6.381, 3.496], [10.152, 6.695, 7.342]]}}, "run_times": ["melt and quench on a learned NEP in LAMMPS, and an anneal on PET-MAD-S 1.6, 6 runs (97 to 103 atoms): 787 to 940 s each on 4 vCPUs (Intel Xeon).", "r²SCAN+rVV10 relaxation in VASP, 6 runs (97 to 103 atoms): 391 to 765 s each on 16 vCPUs (AMD EPYC, Intel Xeon).", "r²SCAN response to a field in VASP, 3 runs (97 to 103 atoms): 1,780 to 2,891 s each on 16 vCPUs (AMD EPYC, Intel Xeon).", "r²SCAN+rVV10 force constants in VASP, 3 runs (97 to 103 atoms): 829 to 911 s each on 16 vCPUs (AMD EPYC).", "r²SCAN+rVV10 elastic constants in VASP, 6 runs (97 to 103 atoms): 825 to 1,543 s each on 16 vCPUs (AMD EPYC, Intel Xeon).", "HSE06 levels in VASP, 4 runs (97 to 103 atoms): 139 to 246 s each on 16 vCPUs (AMD EPYC, Intel Xeon).", "r²SCAN optical spectrum in VASP, 4 runs (97 to 103 atoms): 341 to 645 s each on 16 vCPUs (AMD EPYC, Intel Xeon).", "r²SCAN response to a field in VASP, with no result: 8,187 s on 16 vCPUs (AMD EPYC)."]}